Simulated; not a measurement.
{"material": "amorphous Al₂Be₂O₅ on monolayer MoS₂", "family": "amorphous insulators on monolayer channels", "design": {"channel": "MoS2", "host": "Al", "guest": "Be", "share": 0.5, "nitrogen": 0}, "what": "one periodic stack of amorphous Al₂Be₂O₅ and monolayer MoS₂, with two interfaces", "formula": "Al32Be32Mo12H8O84S24", "method": "A stack is periodic, with one perfect trigonal prismatic sheet of 12 formula units between the two faces of a film of the insulator. The film was melted and quenched alone by the learned potential PET-MAD, with every mass set to 25 u, and four hydrogens on each face, which extra anions balance (two H₂O in an oxide). Restraints kept it within 21 Å, the anions apart, and each hydrogen on an anion near its face. That potential, with D3's dispersion, laid the sheet on the film and set the stack's height. Then r²SCAN+rVV10 relaxed its atoms for up to about eight steps at Γ, and r²SCAN at one other k-point lined up the sheet and the film's middle by the potentials at their atoms. The insulator's edges are medians over 6 cells of the glass alone, which PET-MAD quenched and r²SCAN relaxed. They are from PBE0 with 1/ε∞ of exact exchange, in one snapshot of PET-MAD's zero-point and 300 K vibrations. The sheet is cut from the 2H crystal, as r²SCAN+rVV10 relaxes that. Its edges are the free sheet's in HSE06, each moved as spin–orbit coupling moves r²SCAN's. The code is our DFT code, but for the crystal, the spin–orbit shifts and the glass's ε∞, which are VASP's.", "check_against_measurements": {"summary": "This method failed its check, against 20 barriers for holes by photoemission on MoS₂ and WS₂ of one or more layers. A change of insulator was 1.31 eV off (root mean square), where 0.5 was allowed and predicting no change gives 1.28. The values were 1.0 eV off, and the worst, one each of TiO₂ and ZnO, 2.5 eV. Three changes of channel on silica were 0.95 eV off, against 0.57. Six conduction edges by internal photoemission were from 0.4 eV too low to 1.4 eV too high. These figures are from before hydrogen was tethered to the anions in the melt. The channel's gap, which the barrier for electrons subtracts, is unchecked, as are the density, the permittivity and the bonds.", "properties": {}}, "caveats": ["The barriers rest on the dipoles of the film's faces, which the potential and the assumed amount of hydrogen set, and the standard errors leave that out. The potential feels no long-range field, and nothing keeps a film unpolarised. So a stack's barriers are for the film's middle, between faces whose own can differ by 2 eV. An insulator that is grown on a sheet may meet it quite differently, and its screening of the sheet's gap isn't included.", "A stack has a gap if r²SCAN gives it over 0.3 eV at its one k-point. The others are averaged in, and the mean is unsound if they are the majority.", "By our own rule, a cell is partly crystallised if its cations' strongest Bragg peak is over half a perfect crystal's. Glassy ones have 0.15 to 0.4 of it, and some lie between.", "The hybrid's gaps of these glasses can miss those of real films by about 2 eV either way. Silica's is 9.9 eV against a measured 8.9 (Afanas'ev and Stesmans, 2000).", "The quick quench leaves defects in some films, such as molecules of water, or silicon with under four anions."], "against_photoemission": "This very pair wasn't compared. In the check's Al₂O₃ on monolayer MoS₂, the insulator's conduction edge over the channel's valence edge is 0.31 eV above one group's measured value, and the barrier for holes is 0.61 eV below one group's measured value. In the check's Al₂O₃ on multilayer MoS₂, the barrier for holes is within 0.1 eV of the median of 2 series of measurements (whose values span 0.0 eV). In the check's Al₀.₅₇Hf₀.₄₃O₁.₇₂ on multilayer MoS₂, the barrier for holes is 0.18 eV below one group's measured value. In the check's Al₀.₇₁Hf₀.₂₉O₁.₆₅ on multilayer MoS₂, the barrier for holes is 0.25 eV below one group's measured value. This design may miss by another amount.", "this_stack": {"electron_barrier_ev": 2.897, "hole_barrier_ev": 2.68, "r2scan_gap_at_one_k_point_ev": 2.111}, "mean_of_all_stacks": {"electron_barrier_ev": 2.913, "hole_barrier_ev": 2.667, "percent_with_a_gap": 100.0}, "partly_crystallised": false, "strongest_bragg_peak_of_the_cations": 0.208, "closest_pair_across_without_hydrogen": {"atoms": "S–O", "angstrom": 2.91}, "hydrogens_on_no_anion": 0, "oxygens_with_two_or_more_hydrogens": 1, "quench_ps": 14.7, "structure_from_learned_potential": {"lattice_angstrom": [[11.0, 0.0, 0.0], [-5.5, 9.526, 0.0], [0.0, 0.0, 24.294]], "sites_fractional": [["Mo", 0.1529, 0.6609, 0.0662], ["S", 0.8203, 0.3287, 0.0016], ["S", 0.8193, 0.3272, 0.1295], ["Mo", 0.3202, 0.9945, 0.0652], ["S", 0.9849, 0.6601, 0.0026], ["S", 0.9855, 0.6611, 0.1301], ["Mo", 0.151, 0.1596, 0.0641], ["S", 0.8193, 0.8274, 0.0011], ["S", 0.8188, 0.828, 0.1293], ["Mo", 0.3182, 0.4932, 0.0652], ["S", 0.985, 0.1613, 0.0007], ["S", 0.9859, 0.1605, 0.1288], ["Mo", 0.4868, 0.8295, 0.0655], ["S", 0.1521, 0.4941, 0.0018], ["S", 0.1524, 0.4932, 0.1299], ["Mo", 0.4858, 0.3263, 0.0648], ["S", 0.1524, 0.9924, 0.0009], ["S", 0.1526, 0.9948, 0.1284], ["Mo", 0.6529, 0.6605, 0.0652], ["S", 0.319, 0.3275, 0.0006], ["S", 0.3169, 0.324, 0.1279], ["Mo", 0.8192, 0.9947, 0.065], ["S", 0.4856, 0.6613, 0.0016], ["S", 0.4864, 0.6624, 0.1287], ["Mo", 0.6528, 0.161, 0.0653], ["S", 0.3203, 0.8278, 0.0022], ["S", 0.3207, 0.8294, 0.1298], ["Mo", 0.8189, 0.4936, 0.0658], ["S", 0.4862, 0.1602, 0.0009], ["S", 0.486, 0.1609, 0.129], ["Mo", 0.9853, 0.8269, 0.0655], ["S", 0.6534, 0.4941, 0.0012], ["S", 0.652, 0.4933, 0.1291], ["Mo", 0.9856, 0.3271, 0.0654], ["S", 0.6527, 0.9946, 0.0012], ["S", 0.654, 0.9957, 0.1294], ["O", 0.8326, 0.9617, 0.5148], ["Al", 0.5492, 0.3699, 0.7396], ["Be", 0.4786, 0.9986, 0.5912], ["O", 0.6433, 0.545, 0.7641], ["O", 0.8844, 0.5133, 0.4906], ["Be", 0.2114, 0.9456, 0.3022], ["O", 0.7124, 0.1118, 0.7712], ["Al", 0.302, 0.9313, 0.7754], ["Al", 0.9726, 0.6664, 0.6637], ["O", 0.5835, 0.504, 0.334], ["O", 0.1051, 0.9443, 0.3447], ["O", 0.122, 0.186, 0.693], ["O", 0.6291, 0.7797, 0.4338], ["O", 0.8156, 0.5536, 0.6258], ["O", 0.5226, 0.4977, 0.4545], ["O", 0.9102, 0.3642, 0.3938], ["O", 0.262, 0.0292, 0.7281], ["O", 0.1549, 0.9658, 0.5268], ["Be", 0.6653, 0.8084, 0.6819], ["Al", 0.0679, 0.3879, 0.8066], ["Be", 0.0356, 0.8836, 0.8069], ["O", 0.7515, 0.8846, 0.7404], ["Be", 0.2455, 0.2563, 0.4505], ["Al", 0.7073, 0.0686, 0.3142], ["O", 0.4212, 0.0606, 0.4334], ["O", 0.2623, 0.0721, 0.2556], ["O", 0.3494, 0.6409, 0.6073], ["Al", 0.0879, 0.4136, 0.4621], ["Al", 0.1845, 0.1699, 0.757], ["O", 0.0989, 0.5261, 0.3053], ["Al", 0.5381, 0.079, 0.4829], ["O", 0.5336, 0.6583, 0.691], ["Al", 0.1694, 0.1109, 0.3709], ["O", 0.389, 0.0301, 0.3201], ["Al", 0.3798, 0.8596, 0.3034], ["O", 0.7692, 0.3025, 0.6667], ["Al", 0.9296, 0.389, 0.3215], ["O", 0.0848, 0.843, 0.6336], ["Al", 0.0694, 0.8047, 0.5604], ["O", 0.6862, 0.2517, 0.4768], ["Be", 0.8398, 0.3451, 0.506], ["O", 0.2595, 0.5314, 0.7045], ["Al", 0.5163, 0.4043, 0.3938], ["O", 0.2704, 0.1469, 0.8481], ["O", 0.5993, 0.6948, 0.5339], ["O", 0.9701, 0.3634, 0.7426], ["O", 0.3779, 0.3137, 0.7593], ["O", 0.131, 0.0894, 0.4416], ["Be", 0.7558, 0.8242, 0.3274], ["O", 0.305, 0.1522, 0.6161], ["Be", 0.9478, 0.1375, 0.3213], ["Be", 0.2294, 0.3539, 0.3653], ["Al", 0.3226, 0.6477, 0.76], ["O", 0.8893, 0.5462, 0.8362], ["O", 0.4263, 0.5809, 0.7896], ["O", 0.8024, 0.4402, 0.2968], ["Al", 0.7969, 0.5308, 0.5515], ["Be", 0.3839, 0.5591, 0.657], ["O", 0.7829, 0.3446, 0.567], ["Be", 0.6957, 0.9857, 0.7361], ["O", 0.1467, 0.7016, 0.5475], ["O", 0.4308, 0.8576, 0.373], ["Be", 0.4869, 0.4008, 0.5063], ["O", 0.1392, 0.826, 0.8099], ["O", 0.3209, 0.4878, 0.3285], ["O", 0.6564, 0.3051, 0.7674], ["Al", 0.995, 0.6253, 0.4366], ["O", 0.3722, 0.7033, 0.272], ["Al", 0.8206, 0.6186, 0.7861], ["O", 0.8734, 0.7856, 0.8113], ["O", 0.3854, 0.7396, 0.4911], ["O", 0.0736, 0.3779, 0.6246], ["Be", 0.1056, 0.9489, 0.4651], ["O", 0.9234, 0.6364, 0.7302], ["Be", 0.2174, 0.6487, 0.4964], ["O", 0.812, 0.988, 0.3314], ["O", 0.3461, 0.4022, 0.6329], ["O", 0.8276, 0.7436, 0.349], ["Be", 0.9841, 0.8039, 0.3728], ["O", 0.1901, 0.3571, 0.4284], ["O", 0.7437, 0.8583, 0.624], ["Al", 0.2508, 0.997, 0.6573], ["Be", 0.4147, 0.3116, 0.6377], ["Al", 0.7871, 0.2754, 0.7349], ["Be", 0.5516, 0.6147, 0.7495], ["O", 0.4658, 0.4718, 0.2324], ["O", 0.3372, 0.2728, 0.3847], ["Be", 0.6877, 0.9711, 0.6185], ["Al", 0.0826, 0.4597, 0.6879], ["O", 0.5088, 0.1181, 0.5507], ["Al", 0.4679, 0.7398, 0.5552], ["Al", 0.7701, 0.5567, 0.3432], ["Be", 0.0895, 0.6596, 0.3192], ["O", 0.8109, 0.1258, 0.599], ["Be", 0.4184, 0.1427, 0.2751], ["Be", 0.6255, 0.2774, 0.541], ["O", 0.1352, 0.6782, 0.9057], ["Al", 0.7742, 0.8089, 0.5598], ["O", 0.1955, 0.797, 0.2939], ["Al", 0.1595, 0.2766, 0.6327], ["O", 0.9683, 0.6352, 0.362], ["O", 0.5636, 0.9513, 0.2734], ["Be", 0.2556, 0.566, 0.2998], ["Al", 0.0796, 0.6546, 0.8387], ["Be", 0.5844, 0.6506, 0.4706], ["O", 0.6853, 0.417, 0.3968], ["O", 0.3364, 0.2753, 0.5048], ["Be", 0.8494, 0.3979, 0.8597], ["O", 0.1013, 0.2062, 0.3373], ["Al", 0.4884, 0.5576, 0.2944], ["O", 0.0356, 0.0143, 0.7835], ["O", 0.0232, 0.8009, 0.4394], ["O", 0.9362, 0.2744, 0.4982], ["O", 0.5567, 0.3528, 0.6674], ["O", 0.5528, 0.914, 0.5783], ["O", 0.4355, 0.0388, 0.8202], ["Al", 0.923, 0.1394, 0.5434], ["Al", 0.4896, 0.8217, 0.4326], ["O", 0.3661, 0.8241, 0.7415], ["O", 0.6198, 0.7402, 0.291], ["O", 0.6184, 0.9817, 0.4652], ["O", 0.9524, 0.3499, 0.8586], ["O", 0.0827, 0.5968, 0.6508], ["O", 0.1694, 0.581, 0.802], ["Be", 0.7117, 0.4042, 0.6491], ["Be", 0.466, 0.0335, 0.3775], ["Be", 0.8758, 0.9059, 0.7751], ["O", 0.1782, 0.3193, 0.7984], ["Be", 0.8112, 0.2614, 0.6121], ["O", 0.6098, 0.9452, 0.6815], ["Al", 0.7297, 0.2864, 0.4065], ["Al", 0.2284, 0.1401, 0.55], ["O", 0.3867, 0.9566, 0.6439], ["O", 0.8793, 0.7279, 0.5481], ["Al", 0.6065, 0.1594, 0.8138], ["O", 0.8746, 0.2193, 0.2956], ["O", 0.0893, 0.1711, 0.5697], ["O", 0.6406, 0.1353, 0.3648], ["O", 0.6884, 0.2694, 0.8724], ["O", 0.55, 0.274, 0.2597], ["O", 0.1764, 0.4992, 0.5242], ["Be", 0.7163, 0.9209, 0.4701], ["O", 0.1344, 0.5934, 0.44], ["Be", 0.4504, 0.8973, 0.6858], ["Be", 0.5346, 0.7999, 0.2679], ["O", 0.6086, 0.4132, 0.5419], ["Be", 0.3358, 0.4152, 0.7877], ["Al", 0.1639, 0.5633, 0.5893], ["H", 0.2171, 0.0919, 0.2262], ["H", 0.7095, 0.368, 0.2797], ["H", 0.4399, 0.5032, 0.2001], ["H", 0.5306, 0.3416, 0.2417], ["H", 0.3347, 0.11, 0.8514], ["H", 0.6876, 0.2277, 0.9075], ["H", 0.2225, 0.6832, 0.9142], ["H", 0.2111, 0.118, 0.8802]]}, "structure_after_r2scan": {"lattice_angstrom": [[11.0, 0.0, 0.0], [-5.5, 9.526, 0.0], [0.0, 0.0, 24.294]], "sites_fractional": [["Mo", 0.1338, 0.6415, 0.0698], ["S", 0.8007, 0.3077, 0.0053], ["S", 0.8003, 0.3071, 0.1339], ["Mo", 0.3005, 0.9741, 0.069], ["S", 0.9663, 0.64, 0.0055], ["S", 0.9666, 0.641, 0.1341], ["Mo", 0.1324, 0.14, 0.0682], ["S", 0.7996, 0.8067, 0.0048], ["S", 0.7999, 0.8072, 0.1336], ["Mo", 0.3007, 0.4747, 0.0694], ["S", 0.9661, 0.1409, 0.0044], ["S", 0.9671, 0.1402, 0.1334], ["Mo", 0.467, 0.8081, 0.0693], ["S", 0.1339, 0.4746, 0.0056], ["S", 0.1338, 0.4741, 0.134], ["Mo", 0.4674, 0.3073, 0.0691], ["S", 0.133, 0.9728, 0.0043], ["S", 0.1326, 0.9737, 0.1326], ["Mo", 0.6333, 0.6405, 0.0693], ["S", 0.3009, 0.3082, 0.0047], ["S", 0.2982, 0.3048, 0.1323], ["Mo", 0.8004, 0.974, 0.069], ["S", 0.4668, 0.6411, 0.005], ["S", 0.4675, 0.6423, 0.1334], ["Mo", 0.6336, 0.1406, 0.0694], ["S", 0.3009, 0.8078, 0.0055], ["S", 0.3009, 0.8087, 0.1341], ["Mo", 0.8002, 0.4742, 0.0696], ["S", 0.4673, 0.1408, 0.0047], ["S", 0.4667, 0.14, 0.1333], ["Mo", 0.9659, 0.8064, 0.0691], ["S", 0.634, 0.4741, 0.0049], ["S", 0.634, 0.474, 0.1335], ["Mo", 0.9672, 0.3071, 0.0694], ["S", 0.6335, 0.9743, 0.0048], ["S", 0.6344, 0.9743, 0.1335], ["O", 0.8385, 0.967, 0.5135], ["Al", 0.5521, 0.3733, 0.74], ["Be", 0.4859, 0.0049, 0.5902], ["O", 0.6465, 0.5489, 0.7643], ["O", 0.8901, 0.52, 0.4889], ["Be", 0.2168, 0.9516, 0.3012], ["O", 0.7191, 0.117, 0.7704], ["Al", 0.3065, 0.9359, 0.7752], ["Al", 0.9775, 0.6746, 0.6625], ["O", 0.589, 0.5123, 0.3318], ["O", 0.1097, 0.95, 0.3431], ["O", 0.1236, 0.1916, 0.6911], ["O", 0.6339, 0.7845, 0.4323], ["O", 0.8207, 0.5591, 0.6245], ["O", 0.5283, 0.503, 0.4527], ["O", 0.9138, 0.3697, 0.3906], ["O", 0.2659, 0.0312, 0.7272], ["O", 0.1594, 0.9731, 0.5252], ["Be", 0.6719, 0.8136, 0.6809], ["Al", 0.0723, 0.3948, 0.8063], ["Be", 0.0424, 0.8906, 0.8078], ["O", 0.7587, 0.8897, 0.7399], ["Be", 0.2514, 0.2631, 0.4491], ["Al", 0.712, 0.0738, 0.3121], ["O", 0.4259, 0.0626, 0.4326], ["O", 0.2676, 0.0801, 0.2551], ["O", 0.3556, 0.6477, 0.6066], ["Al", 0.097, 0.4215, 0.4618], ["Al", 0.1855, 0.1773, 0.7548], ["O", 0.1033, 0.5322, 0.3028], ["Al", 0.5452, 0.0849, 0.4816], ["O", 0.5392, 0.6638, 0.6905], ["Al", 0.1731, 0.1168, 0.369], ["O", 0.3941, 0.0355, 0.319], ["Al", 0.3847, 0.8649, 0.3019], ["O", 0.7742, 0.3093, 0.6652], ["Al", 0.9342, 0.3944, 0.3188], ["O", 0.091, 0.8503, 0.632], ["Al", 0.076, 0.8122, 0.5589], ["O", 0.692, 0.258, 0.4746], ["Be", 0.8459, 0.3514, 0.5039], ["O", 0.2637, 0.5377, 0.7038], ["Al", 0.5215, 0.4113, 0.3914], ["O", 0.2834, 0.1535, 0.8581], ["O", 0.605, 0.7001, 0.5327], ["O", 0.9736, 0.3703, 0.7424], ["O", 0.3799, 0.3154, 0.7599], ["O", 0.136, 0.0966, 0.4397], ["Be", 0.7608, 0.8286, 0.3232], ["O", 0.3112, 0.1579, 0.6152], ["Be", 0.9522, 0.143, 0.3183], ["Be", 0.2338, 0.3603, 0.3633], ["Al", 0.3271, 0.6528, 0.7597], ["O", 0.8928, 0.5509, 0.8341], ["O", 0.4301, 0.5847, 0.7891], ["O", 0.8098, 0.4495, 0.2937], ["Al", 0.8031, 0.5373, 0.5501], ["Be", 0.3886, 0.5652, 0.6563], ["O", 0.7904, 0.3508, 0.565], ["Be", 0.7013, 0.9897, 0.7358], ["O", 0.1541, 0.7098, 0.5465], ["O", 0.436, 0.862, 0.3714], ["Be", 0.4928, 0.4068, 0.5049], ["O", 0.146, 0.8328, 0.812], ["O", 0.3242, 0.4922, 0.3254], ["O", 0.6601, 0.3079, 0.7663], ["Al", 0.0016, 0.6326, 0.4353], ["O", 0.3769, 0.7092, 0.2702], ["Al", 0.8252, 0.6257, 0.7852], ["O", 0.8799, 0.7924, 0.8117], ["O", 0.3917, 0.7467, 0.4903], ["O", 0.078, 0.3859, 0.624], ["Be", 0.1096, 0.9558, 0.4635], ["O", 0.928, 0.6491, 0.7288], ["Be", 0.2236, 0.6564, 0.4958], ["O", 0.8167, 0.9925, 0.3278], ["O", 0.3496, 0.4077, 0.6322], ["O", 0.8329, 0.7492, 0.346], ["Be", 0.9887, 0.8094, 0.371], ["O", 0.1976, 0.3653, 0.4268], ["O", 0.7498, 0.8635, 0.623], ["Al", 0.2571, 0.002, 0.6563], ["Be", 0.4193, 0.3178, 0.6371], ["Al", 0.7909, 0.2792, 0.7332], ["Be", 0.556, 0.6196, 0.7493], ["O", 0.461, 0.4739, 0.2293], ["O", 0.3425, 0.2787, 0.3823], ["Be", 0.6952, 0.9773, 0.6173], ["Al", 0.0867, 0.4671, 0.6875], ["O", 0.5166, 0.1244, 0.5495], ["Al", 0.4738, 0.7457, 0.5544], ["Al", 0.7753, 0.5628, 0.341], ["Be", 0.0937, 0.6653, 0.3171], ["O", 0.8179, 0.1322, 0.5978], ["Be", 0.4242, 0.1482, 0.2741], ["Be", 0.6323, 0.2839, 0.5396], ["O", 0.1394, 0.6792, 0.906], ["Al", 0.7799, 0.8143, 0.5587], ["O", 0.2005, 0.8031, 0.2919], ["Al", 0.1628, 0.284, 0.6313], ["O", 0.9751, 0.6427, 0.3605], ["O", 0.5681, 0.9565, 0.2713], ["Be", 0.2596, 0.572, 0.2973], ["Al", 0.0842, 0.6598, 0.8389], ["Be", 0.5901, 0.6561, 0.4693], ["O", 0.6891, 0.4215, 0.3938], ["O", 0.3417, 0.2814, 0.5035], ["Be", 0.855, 0.4048, 0.859], ["O", 0.1056, 0.2125, 0.3351], ["Al", 0.4921, 0.5626, 0.2916], ["O", 0.0439, 0.0213, 0.7835], ["O", 0.0272, 0.8074, 0.4378], ["O", 0.943, 0.2809, 0.4964], ["O", 0.561, 0.3597, 0.6676], ["O", 0.5596, 0.9198, 0.5775], ["O", 0.4407, 0.0425, 0.8196], ["Al", 0.9287, 0.1455, 0.5418], ["Al", 0.4952, 0.828, 0.4314], ["O", 0.3715, 0.8291, 0.7408], ["O", 0.6256, 0.7439, 0.2858], ["O", 0.6258, 0.9881, 0.4635], ["O", 0.9644, 0.3644, 0.8606], ["O", 0.0874, 0.6045, 0.6504], ["O", 0.173, 0.5869, 0.8009], ["Be", 0.7157, 0.4111, 0.6487], ["Be", 0.4711, 0.0373, 0.3764], ["Be", 0.8834, 0.912, 0.7751], ["O", 0.1806, 0.3243, 0.7972], ["Be", 0.8186, 0.2688, 0.6107], ["O", 0.6164, 0.9509, 0.6809], ["Al", 0.7346, 0.2918, 0.4041], ["Al", 0.2343, 0.1467, 0.5491], ["O", 0.3938, 0.9629, 0.643], ["O", 0.8857, 0.7343, 0.547], ["Al", 0.6113, 0.1629, 0.8128], ["O", 0.8786, 0.2245, 0.2928], ["O", 0.0956, 0.179, 0.5682], ["O", 0.645, 0.1396, 0.3629], ["O", 0.6966, 0.2731, 0.871], ["O", 0.5563, 0.2786, 0.2578], ["O", 0.1828, 0.5068, 0.5239], ["Be", 0.7231, 0.9265, 0.4681], ["O", 0.1401, 0.5995, 0.4392], ["Be", 0.4562, 0.9023, 0.6851], ["Be", 0.5392, 0.8053, 0.2648], ["O", 0.6145, 0.4191, 0.5406], ["Be", 0.3393, 0.4189, 0.7882], ["Al", 0.17, 0.5716, 0.5889], ["H", 0.221, 0.0941, 0.2246], ["H", 0.7174, 0.3763, 0.2768], ["H", 0.3644, 0.4088, 0.2209], ["H", 0.5361, 0.3473, 0.2412], ["H", 0.3447, 0.113, 0.857], ["H", 0.6969, 0.2312, 0.9059], ["H", 0.1381, 0.5977, 0.9211], ["H", 0.23, 0.1216, 0.8916]]}, "definitions": "The barrier for holes is the channel's valence edge less the insulator's, and that for electrons is the insulator's conduction edge less the channel's. By our own rule, the glass's valence edge passes over one filled level for every 20 anions, which in oxides usually puts it 0.2 to 0.7 eV under the highest, and with nitrogen can put it further. Its conduction edge passes over up to as many empty levels that are spread over fewer than ten atoms.", "run_times": ["r²SCAN and HSE06 on the channel in our DFT code, 2 runs (3 to 12 atoms): 8 to 30 s each on 16 vCPUs (AMD EPYC, Intel Xeon).", "melt, quench and vibrations of the glass with PET-MAD, 6 runs (135 atoms): 2,128 to 3,064 s each on 4 vCPUs (AMD EPYC).", "r²SCAN relaxation of the glass in our DFT code, 6 runs (135 atoms): 170 to 282 s each on 16 vCPUs (AMD EPYC, Intel Xeon).", "levels of the glass in our DFT code, once with HSE06 and twice with dielectric-dependent PBE0, 6 runs (135 atoms): 142 to 281 s each on 16 vCPUs (AMD EPYC, Intel Xeon).", "melt and quench of the film with PET-MAD, 16 runs (156 atoms): 2,187 to 2,995 s each on 4 vCPUs (AMD EPYC).", "relaxation of the sheet on the film with PET-MAD and D3, 16 runs (192 atoms): 535 to 878 s each on 4 vCPUs (AMD EPYC).", "r²SCAN+rVV10 relaxation of the stack in our DFT code, 16 runs (192 atoms): 55 to 105 s each on 16 vCPUs (AMD EPYC, Intel Xeon)."]}